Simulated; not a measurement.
{"formula": "K3B6O10Cl", "space_group": "R3m", "property": "relaxed structure and ground state", "method": {"name": "r²SCAN", "program": "VASP 6.6.1", "in_general": "The crystal is relaxed with density functional theory in VASP, a plane-wave PAW code, using r²SCAN, a meta-GGA functional, with spin. DFT starts from a learned potential's guess (PET-MAD or PET-OMat) where that lies near the starting structure, and from the starting structure too where the guess goes far. A few collinear magnetic orders are tried wherever a moment survives, and the relaxation keeps the starting symmetry unless such an order lowers it. All this is at 0 K, for perfectly ordered crystals, without zero-point energy, spin–orbit coupling, a Hubbard U or long-range dispersion forces. VASP gives the energies, forces and stresses, and our own optimiser moves the atoms and the cell, with the stress corrected for the finite cutoff."}, "values": {"volume_Å3_per_atom": 12.97, "density_g_per_cm3": 2.42, "formation_energy_eV_per_atom": -2.553, "cohesive_energy_eV_per_atom": 6.0, "band_gap_eV": 6.12, "least_direct_gap_eV": 6.12, "magnetic_order": "none"}, "structure": {"cell": {"a": 10.07, "c": 8.864}, "sites": [["K", "9b", 0.1538, 0.8462, 0], ["B", "9b", 0.1506, 0.8494, 0.5535], ["B", "9b", 0.2459, 0.7541, 0.3352], ["O", "3a", 0, 0, 0.66], ["O", "9b", 0.2228, 0.7772, 0.4923], ["O", "18c", 0.0993, 0.4319, 0.2567], ["Cl", "3a", 0, 0, 0.2085]], "relaxed_in": "r²SCAN", "starting_structure": "a measured one from the Crystallography Open Database", "before_relaxation": {"space_group": "R3m", "cell": {"a": 10.062, "c": 8.836}, "sites": [["K", "9b", 0.1538, 0.8462, 0], ["B", "9b", 0.1508, 0.8492, 0.5546], ["B", "9b", 0.2459, 0.7541, 0.336], ["O", "3a", 0, 0, 0.6602], ["O", "9b", 0.2232, 0.7768, 0.4936], ["O", "18c", 0.0991, 0.4316, 0.2577], ["Cl", "3a", 0, 0, 0.2112]]}}, "measured": ["Measured at an unlisted temperature: a = 10.062 Å and c = 8.836 Å (Wu et al., Journal of the American Chemical Society, 2011; COD 4106144). The relaxed volume is 0.5% larger. In the measured cell, the relaxed fractional coordinates put every atom within 0.02 Å of its measured place."], "notes_on_the_results": {"notes": ["Relaxed K₃B₆O₁₀Cl: space group R3m, 20 atoms in the primitive cell, 12.97 Å³ per atom, 2.42 g/cm³", "Neighbours: K has 6 O (2 at 2.77, 2 at 2.78 and 2 at 2.85 Å) and 2 Cl at 3.26 and 3.32 Å. B1 has 3 O (2 at 1.36 and 1 at 1.37 Å). B2 has 4 O (1 at 1.45, 2 at 1.46 and 1 at 1.53 Å). O1 has 3 B at 1.53 Å. O2 and O3 have 2 B at 1.36 to 1.46 Å (125 to 129° apart) and 2 K at 2.77 to 2.85 Å. Cl has 6 K (3 at 3.26 and 3 at 3.32 Å). The shortest K–B distance is 3.13 Å.", "Formation energy: −2.553 eV per atom, from bcc K (space group Im-3m), α-rhombohedral B (space group R-3m), O₂ molecules and Cl₂ molecules.", "Magnetism: no moments survive from a start with parallel spins.", "Band gap (r²SCAN): 6.12 eV, direct, at Γ."]}, "run_times": {"this_calculation": ["VASP, r²SCAN single point, 2 runs (20 atoms): 2.0 min (3×3×3 k-mesh, spin-polarised, light settings) and 2.2 min (100 k-points) on 4 vCPUs (AMD EPYC).", "The learned potential PET-OMat, finite-difference Hessian to precondition DFT's relaxation (20 atoms): 10 s on 4 vCPUs (Intel Xeon).", "VASP, r²SCAN relaxation (20 atoms, 3×3×3 k-mesh, 3 steps): 2.8 min on 4 vCPUs (AMD EPYC).", "VASP, r²SCAN single point with band energies (20 atoms, 54 k-points, bands at 47 k-points): 4.7 min on 4 vCPUs (AMD EPYC).", "Together these used 48 vCPU-minutes."]}}